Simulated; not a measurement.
{"formula": "SrMgPaN3", "space_group": "P2_1/m", "property": "band gap", "method": {"name": "HSE06, without phonons or spin–orbit coupling, but for the values that name the coupling", "program": "dft", "known_error": "In our three tests on gaps that end in an empty f level, HSE06 without spin–orbit coupling lay 0 to 1.1 eV above the measured optical gap."}, "notes": ["HSE06's band edges were sought on its k-mesh, at points where the ground state's bands lie at or near their edges, and where its own levels pointed to a narrower gap. So a place that symmetry doesn't fix is usually taken from those bands, and is only rough.", "The change that spin–orbit coupling makes to the gap is from HSE06 made self-consistent with it.", "Coordinates of k are in the reciprocal axes of the conventional cell.", "The remaining notes are on the crystal's structure and ground state.", "Few compounds of Pa have been made, so a missing competing phase is likelier than usual."], "structure": {"cell": {"a": 6.387, "b": 3.627, "c": 8.922, "beta": 102.19}, "sites": [["Sr", "2e", 0.1444, 0.25, 0.1927], ["Mg", "2e", 0.8365, 0.25, 0.4431], ["Pa", "2e", 0.368, 0.25, 0.8327], ["N", "2e", 0.043, 0.25, 0.6588], ["N", "2e", 0.5473, 0.25, 0.2853], ["N", "2e", 0.707, 0.25, 0.0083]], "relaxed_in": "r²SCAN", "starting_structure": "a calculated one from the Alexandria database"}, "values": {"band_gap_eV": 3.08, "gap_type": "indirect", "valence_top_at": "zone-boundary point k = (0, 0, 0.5)", "conduction_bottom_at": "near k = (0.5, 0.41, 0)", "least_direct_gap_eV": 3.17, "least_direct_gap_at": "near k = (0.5, 0.41, 0)", "band_gap_with_spin_orbit_eV": 2.87, "least_direct_gap_with_spin_orbit_eV": 2.93}, "ground_state": {"method": "r²SCAN", "program": "dft", "energy_above_hull_meV_per_atom": 69, "band_gap_eV": 2.28, "band_gap_with_spin_orbit_eV": 2.06, "magnetic_order": "none"}, "run_times": {"this_property": ["HSE06 single point with band energies, 2 runs (12 atoms): 49 s (18 k-points, bands at 4 k-points) and 2.2 min (48 k-points, bands at 9 k-points) on 16 vCPUs (Intel Xeon).", "HSE06+SOC single point with band energies (12 atoms, 18 k-points, bands at 4 k-points): 4.1 min on 16 vCPUs (Intel Xeon).", "Together these used 1.9 vCPU-hours."]}}